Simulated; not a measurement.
{"formula": "Sr2Al3Si", "space_group": "Pmm2", "property": "optical response and colour of a metal", "method": {"name": "r²SCAN", "program": "dft", "known_error": "In our tests on 21 metals, its reflectance near 633 nm missed the measured one by 4 percentage points in the median, but by 19 to 28 in copper, TiN and AuAl₂, and in an earlier test by 38 in VN."}, "notes": ["The spectrum is that of independent particles, without local fields or spin–orbit coupling. The free electrons' damping isn't calculated, but taken as 0.1 eV. The transitions between bands are smeared by 0.1 eV, and their lifetimes, which would smooth peaks and dips, are left out.", "A reflectance is a flat surface's at normal incidence, and the colour is that of its mirror reflection in daylight. They and ε are means over polarisations. The film is free-standing and has that mean ε, and the sunlight is AM1.5G. The sphere is far smaller than the wavelength, and a value for a range is a mean over photon energy. The dip is the lowest clear local minimum from 390 to 750 nm, and its place is only rough.", "The lowest plasmon is taken as the first energy at which ε₁ rises through zero with an ε₂ under 2, or under 5 if that zero is sharp. The strongest peak of energy loss can lie far higher. Over 8 eV ε₁ often grazes zero, so the plasmon can be many eV wide, and another zero could have counted. Its energy hasn't been tested against measurement."], "structure": {"cell": {"a": 4.379, "b": 4.814, "c": 7.58}, "sites": [["Sr", "1a", 0, 0, 0], ["Sr", "1c", 0.5, 0, 0.491], ["Al", "1b", 0, 0.5, 0.3261], ["Al", "1b", 0, 0.5, 0.6646], ["Al", "1d", 0.5, 0.5, 0.8336], ["Si", "1d", 0.5, 0.5, 0.1606]], "relaxed_in": "r²SCAN", "starting_structure": "a calculated one from the Alexandria database"}, "values": {"unscreened_plasma_energy_of_free_electrons_eV": 3.0, "least_unscreened_plasma_energy_over_polarisations_eV": 2.82, "polarisation_of_plasmon_and_onset": "none, as they are those of the mean ε", "lowest_plasmon_eV": 12.12, "interband_onset_eV": null, "reflectance_percent": {"450 nm": 41, "550 nm": 46, "633 nm": 45, "650 nm": 43}, "permittivity_at_633_nm": {"ε1": 12, "ε2": 17}, "dip_in_reflectance": {"wavelength_nm": 490, "reflectance_percent": 39}, "interband_ε2": {"0.5 eV": 11, "0.75 eV": 8.8, "1 eV": 9.9, "1.25 eV": 7.9, "1.5 eV": 11, "2 eV": 19, "3 eV": 17, "5 eV": 5.4}, "colour_CIELAB": {"L*": 73, "a*": 1, "b*": 4, "C*": 4}, "sunlight_absorbed_by_an_opaque_piece_percent": 58, "daylight_through_a_10_nm_film_percent": 28, "width_of_hyperbolic_range_eV": 0.0, "absorption_of_a_small_sphere_in_water_um2_per_um3": {"400 to 700 nm": 12, "700 to 1350 nm": 6.4}, "mean_interband_ε2_from_800_to_2500_nm": 9.2}, "ground_state": {"method": "r²SCAN", "program": "dft", "energy_above_hull_meV_per_atom": 13, "magnetic_order": "none"}, "notes_on_the_results": {"notes": ["The free electrons' plasma energy is 3.00 eV (3.1 along a, 3.1 along b and 2.8 along c). The mean ε₁ first rises through zero at 0.72 eV, but with an ε₂ of 11 that is too damped to count as a plasmon. The lowest zero that is sharp, or has little loss, is the plasmon at 12.12 eV.", "Up to 8 eV, the mean ε₂ of the transitions between bands has local peaks of 19 at 2.1 eV and 17 at 3.0 eV. It is already over 1 at 0.3 eV, the lowest energy that is looked at, so no onset is given. A clear window, in which it stays under 1 just above the plasmon, is looked for only where the plasmon lies under 5 eV.", "At 633 nm, by axis, ε is 17 + 21i along a, 8.7 + 7.1i along b and 12 + 24i along c. Depending on the polarisation, it reflects 50% along a, 32% along b and 52% along c, a contrast of 20 points.", "Between 0.5 and 5 eV, a small sphere of it in water absorbs with its most prominent peak at 0.67 eV, where its cross-section for each volume is 7.6 μm² per μm³ and ε is −2.9 + 5.8i for the polarisation that absorbs most. By 5 eV that cross-section has risen further, to 103. The sphere's plasmon needs ε₁ near −3.5 and a small ε₂.", "From 2.97 eV to 4.42 eV, ε₁ is negative for one polarisation and positive for another, and that is the widest of several such stretches. But to count as hyperbolic it has to be larger in size than ε₂ in both, and no such range is 0.05 eV wide. Within that stretch it comes nearest at 3.64 eV, where ε is −5.9 + 14i along a, 5.3 + 9.6i along b and −7.0 + 13i along c."]}, "run_times": {"this_property": ["r²SCAN single point with independent-particle optics (6 atoms, 392 k-points, 55 empty bands): 8.1 min on 4 vCPUs (AMD EPYC)."]}}